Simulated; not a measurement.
{"formula": "CaIr2P", "space_group": "I4_1/amd", "property": "Bader charges", "method": {"name": "r²SCAN, with Bader's analysis of the density", "program": "our DFT code", "known_error": "In our tests on over 100 crystals, our DFT code's and VASP's mean charges of an element differed by 0.01 e in the median, and by about 0.3 e at most, in perchlorates, where our DFT code's match a calculation with all the electrons."}, "notes": ["Sites are numbered by element in the order of the structure's list, and are given only where an element's atoms differ by 0.05 e or more.", "A Bader charge is not an oxidation state: in a salt it's usually smaller, and in an alloy it also counts how the atoms share the space.", "Our own script averages the atoms' charges, and gives any maximum of the density on a bond between two like atoms of a non-metal or metalloid to those atoms.", "Electrons between the atoms, as in an electride, count as an atom's unless the density has a maximum there.", "The values leave out spin–orbit coupling."], "structure": {"origin_choice": 2, "cell": {"a": 4.016, "c": 34.298}, "sites": [["Ca", "8e", 0, 0.25, 0.0488], ["Ir", "4a", 0, 0.75, 0.125], ["Ir", "4b", 0, 0.25, 0.375], ["Ir", "8e", 0, 0.25, 0.2282], ["P", "8e", 0, 0.25, 0.1632]], "relaxed_in": "r²SCAN", "starting_structure": "a calculated one, made by putting other elements into a structure from the Materials Project or the Crystallography Open Database and relaxing it with the learned potential PET-OMat"}, "values": {"mean_charges_e": {"Ca": 1.41, "Ir": -0.68, "P": -0.06}, "charges_of_unlike_sites_e": {"Ir1": -0.42, "Ir2": -0.44, "Ir3": -0.92}, "mean_basin_volumes_Å3": {"Ca": 12.2, "Ir": 21.4, "P": 14.2}}, "ground_state": {"method": "r²SCAN", "program": "our DFT code", "energy_above_hull_meV_per_atom": 0, "magnetic_order": "none"}, "run_times": {"this_property": ["Our DFT code, r²SCAN single point with Bader charges (16 atoms, 288 k-points): 63 s on 4 vCPUs (AMD EPYC)."]}}